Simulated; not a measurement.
{"material": "amorphous As₃₉Ge₁₇Te₃₉.₂Se₄.₈", "family": "chalcogenide glasses", "design": {"Ge": 17, "As": 39, "Sb": 0, "Si": 0, "Ga": 0, "chalcogens": {"Te": 89, "Se": 11}}, "nominal_atomic_percent": {"As": 39, "Ge": 17, "Te": 39.16, "Se": 4.84}, "method": "A learned potential (a NEP fitted to r²SCAN-D3) cooled 16 melts of about 400 atoms from 1400 K at 0.5 K/ps in LAMMPS. The melts were cooled under 0.1 GPa, which was then released. The densities and neighbours are the potential's, at 300 K, over the 16 that stayed amorphous. The mean coordination counts an atom's neighbours, which lie within 1.18 times the sum of the covalent radii. The neighbours are counted in the same way. The rest are means over small cells, which the potential quenched faster. r²SCAN-D3 in the DFT code relaxed the atoms without spin, in a cell whose volume the potential had set, and HSE06 was run on the result. A gap lies between a cell's highest filled and lowest empty levels at Γ. The gap without tail states leaves about four orbitals per hundred atoms out of each band. The formation energy is from the elements' crystals, with no correction. The quench is many orders of magnitude faster than any real melt's, and the glass has no hydrogen or pores, so a deposited film may be denser or lighter. This composition may crystallise or unmix when it is really melted. In tests r²SCAN-D3 lowered the potential's resting cells by 20 to 75 meV/atom, so the potential's structures are approximate.", "check_against_measurements": {"summary": "This method's density was compared with 44 bulk chalcogenide glasses. It was 5% low on average and 12% low at worst, and a change between any two was off by 4.4% (root mean square). Between like glasses of one series it did no better than keeping the volume of an atom constant. The error follows the composition, for a reason that is unchecked. Ge–As–Se glasses with at most 25% Ge and at least 60% Se were 6 to 10% too light and GeS₂ 12%, while selenides with 33 to 40% Ge were within 2%, glasses with Ga within about 3%, and tellurides 0 to 5% too light. The number density is the same quantity over the known mean mass, so it has the same errors. No deposited film was compared, and nor was any gap, formation energy or coordination number.", "properties": {"density": {"bar": "met", "least_change_taken_as_resolved": "13%"}, "number density": {"bar": "met", "least_change_taken_as_resolved": "13%"}}}, "density_g_per_cm3": {"mean": 5.028, "standard_error": 0.01}, "atoms_per_nm3": {"mean": 31.752, "standard_error": 0.065}, "mean_coordination": {"mean": 2.784, "standard_error": 0.004}, "formation_energy_ev_per_atom": {"mean": 0.081, "standard_error": 0.006}, "r2scan_gap_ev": {"mean": 0.562, "standard_error": 0.088}, "r2scan_gap_without_tail_states_ev": {"mean": 1.101, "standard_error": 0.051}, "hse06_gap_ev": {"mean": 0.822, "standard_error": 0.109}, "hse06_gap_without_tail_states_ev": {"mean": 1.443, "standard_error": 0.06}, "each_glass_density_g_per_cm3": [4.976, 5.071, 5.039, 5.03, 5.074, 5.057, 4.999, 4.999, 5.063, 5.024, 4.986, 4.999, 5.071, 5.096, 4.975, 4.984], "neighbours": {"As": {"As": {"number": 1.565, "distance_angstrom": 2.514}, "Ge": {"number": 0.529, "distance_angstrom": 2.492}, "Se": {"number": 0.078, "distance_angstrom": 2.432}, "Te": {"number": 0.87, "distance_angstrom": 2.668}}, "Ge": {"As": {"number": 1.214, "distance_angstrom": 2.492}, "Ge": {"number": 0.165, "distance_angstrom": 2.517}, "Se": {"number": 0.389, "distance_angstrom": 2.408}, "Te": {"number": 2.177, "distance_angstrom": 2.654}}, "Se": {"As": {"number": 0.626, "distance_angstrom": 2.432}, "Ge": {"number": 1.365, "distance_angstrom": 2.408}, "Te": {"number": 0.029, "distance_angstrom": 2.674}}, "Te": {"As": {"number": 0.866, "distance_angstrom": 2.668}, "Ge": {"number": 0.945, "distance_angstrom": 2.654}, "Se": {"number": 0.004, "distance_angstrom": 2.674}, "Te": {"number": 0.303, "distance_angstrom": 2.878}}}, "small_cells": {"asked": 6, "relaxed": 6, "with_hse06": 6, "whose_relaxation_ended_early": 0, "with_crystalline_order": 0}, "run_times": ["a learned potential's quench at 0.5 K/ps in LAMMPS, 4 melts to a run, 4 runs (399 to 401 atoms): 7,154 to 7,305 s each on 4 vCPUs (AMD EPYC).", "a learned potential's quench of 6 small cells in LAMMPS (82 atoms): 255 s on 4 vCPUs (AMD EPYC).", "r²SCAN-D3 relaxation, 6 runs (82 atoms): 124 to 353 s each on 16 vCPUs (AMD EPYC, Intel Xeon).", "r²SCAN-D3 single point, 6 runs (82 atoms): 15 to 26 s each on 16 vCPUs (AMD EPYC, Intel Xeon).", "HSE06 single point, 6 runs (82 atoms): 31 to 50 s each on 16 vCPUs (AMD EPYC, Intel Xeon)."]}